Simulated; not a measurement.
{"formula": "Pd3Pt2Au", "space_group": "P4/mmm", "property": "magnetic moments under pressure", "method": {"name": "r²SCAN, from cells of slightly less and more volume with the shape and atoms relaxed, at 0 K", "program": "dft", "known_error": "In our tests of r²SCAN on three strongly magnetic metals, the net moment's fall with pressure was within 12% of the measured one in two of them, but three times too small in YFe₂, and in 29 crystals whose d ln m/d ln V was 1 or more, another meta-GGA found no magnetic order in half, and typically differed by a factor of two in the rest."}, "notes": ["The values leave out spin–orbit coupling."], "caution": "The crystal's structure or ground state is in some doubt; see the notes after the results.", "structure": {"cell": {"a": 2.793, "c": 11.875}, "sites": [["Pd", "1a", 0, 0, 0], ["Pd", "2g", 0, 0, 0.3269], ["Pt", "2h", 0.5, 0.5, 0.1629], ["Au", "1d", 0.5, 0.5, 0.5]], "relaxed_in": "r²SCAN", "starting_structure": "a calculated one from the Alexandria database"}, "values": {"log_moment_slope_with_log_volume": 5.97, "hydrostatic_bulk_modulus_GPa": 201}, "ground_state": {"method": "r²SCAN", "program": "dft", "energy_above_hull_meV_per_atom": 18, "magnetic_order": "ferromagnetic", "kind_of_order_is_decided_in_this_method": false}, "notes_on_the_results": {"notes": ["With 2% less and more volume (steps of 0.02 in ln V), and the shape and atoms relaxed, in the same magnetic order, the pressure changes by +4.24 and −3.79 GPa, which is a bulk modulus of 201 GPa. Each 1% of volume changes a by 0.30% and c by 0.41%.", "The integral of the spin density's size, which is 0.26 μB per atom, changes by −13.52% when squeezed and by +10.37% when stretched, so d ln m/d ln V is 5.97. The net moment changes by −0.186 and +0.142 μB per formula unit.", "The remaining notes are on the crystal's structure and ground state.", "The magnetic order is undecided, since the lowest states are too close to rank with confidence. DFT often gives a metal weak moments that the real one lacks, so this one's may not be real.", "The moments vanish in a run with spin–orbit coupling, so the magnetic order that is given may exist only without it."]}, "run_times": {"this_property": ["r²SCAN relaxation in a fixed cell, 7 runs (6 atoms, 972 k-points, spin-polarised): from 9 s (1 step) to 22 s (3 steps) on 16 vCPUs, summing to 2.1 min."]}}